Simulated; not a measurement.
{"formula": "MnPt12Al3", "space_group": "P4/mmm", "property": "relaxed structure and formation energy", "method": {"name": "r²SCAN", "program": "our DFT code", "known_error": "On magnetic metals in our tests, it missed measured formation enthalpies by 0.08 eV per atom and volumes by 2% on average. Its competing phases and elements may have used any of our builds. Put on one zero, their energies agreed within 0.13 meV per atom in nine of ten, but about one magnetic run in fifty ended in another state."}, "notes": ["A learned potential took the relaxation's first steps, and DFT finished it. No distortion of lower symmetry was looked for, except any that an order of spins or orbitals brings, so the crystal may be unstable against one.", "The values with spin–orbit coupling rest on a further run, with no atom moved and the spins started along c. All the others leave it out. In our tests on six compounds, our DFT code and VASP differed by 0.01 eV per atom on average in the coupling's effect on the formation energy.", "The hull is built from a list of measured and predicted phases of these elements, in the same method. Most of those were relaxed by a learned potential and then loosely by DFT, which in a few left the potential's cell as it was.", "In our tests the cohesive energies of 22 transition metals missed by 0.4 eV per atom on average, and a compound carries its elements' errors in proportion.", "The states at the Fermi level are averaged over about 0.1 eV.", "A label such as Pt1 counts that element's sites, in the structure's order.", "The formation energy is relative to antiferromagnetic δ-Mn (lower in r²SCAN than its usual form), fcc Pt and fcc Al.", "Our list of phases has no other structure of this formula, so none was compared.", "r²SCAN can give a metal moments that are too large, or that the real one lacks, and can choose the wrong order."], "caution": "Some of these results are doubtful; see the notes after them.", "structure": {"cell": {"a": 3.897, "c": 15.564}, "sites": [["Mn", "1a", 0, 0, 0], ["Pt", "1c", 0.5, 0.5, 0], ["Pt", "1d", 0.5, 0.5, 0.5], ["Pt", "2h", 0.5, 0.5, 0.2512], ["Pt", "4i", 0, 0.5, 0.1268], ["Pt", "4i", 0, 0.5, 0.3753], ["Al", "1b", 0, 0, 0.5], ["Al", "2g", 0, 0, 0.2503]], "relaxed_in": "r²SCAN", "before_relaxation": {"source": "a guess, made by putting other elements into a known structure and scaling its cell", "space_group": "P4/mmm", "cell": {"a": 3.933, "c": 15.604}, "sites": [["Mn", "1a", 0, 0, 0], ["Pt", "1c", 0.5, 0.5, 0], ["Pt", "1d", 0.5, 0.5, 0.5], ["Pt", "2h", 0.5, 0.5, 0.2494], ["Pt", "4i", 0, 0.5, 0.124], ["Pt", "4i", 0, 0.5, 0.3745], ["Al", "1b", 0, 0, 0.5], ["Al", "2g", 0, 0, 0.25]]}}, "values": {"formation_energy_eV_per_atom": -0.664, "energy_above_hull_meV_per_atom": 17, "cohesive_energy_eV_per_atom": 5.8, "band_gap_eV": 0.0, "states_at_fermi_level_per_eV_per_atom": 0.74, "unenhanced_sommerfeld_coefficient_mJ_per_K2_per_mol_of_atoms": 1.74, "density_g_per_cm3": 17.4, "volume_Å3_per_atom": 14.78, "magnetic_order": "antiferromagnetic", "kind_of_order_is_decided_in_this_method": false, "net_moment_μB_per_formula_unit": 0.0, "formation_energy_with_spin_orbit_eV_per_atom": -0.638, "band_gap_with_spin_orbit_eV": 0.0, "states_at_fermi_level_with_spin_orbit_per_eV_per_atom": 0.73, "dimensions_of_bonding": 3, "is_polar": false, "nearest_neighbours_Å": {"Pt–Al": 2.74, "Pt–Pt": 2.74, "Mn–Pt": 2.76}, "neighbours": {"Mn": "12 Pt (4 at 2.76 and 8 at 2.77 Å) [cuboctahedron]", "Pt1": "4 Mn at 2.76 Å and 8 Pt at 2.77 Å [cuboctahedron]", "Pt2, Pt3 and Pt5": "8 Pt at 2.74 to 2.76 Å and 4 Al at 2.75 to 2.76 Å [cuboctahedron]", "Pt4": "2 Al at 2.74 Å, 8 Pt (2 at 2.75, 4 at 2.76 and 2 at 2.77 Å) and 2 Mn at 2.77 Å [cuboctahedron]", "Al1 and Al2": "12 Pt at 2.74 to 2.76 Å [cuboctahedron]"}, "shortest_distances_of_other_pairs_Å": {"Al–Al": 3.89, "Mn–Al": 3.9, "Mn–Mn": 3.9}, "lowest_mixture_of_other_formulas": [{"formula": "Pt3Al", "space_group": "P4/mbm", "share_of_atoms": 0.75, "formation_energy_eV_per_atom": -0.736, "structure_is_from": "the Materials Project"}, {"formula": "MnPt3", "space_group": "Pm-3m", "share_of_atoms": 0.25, "formation_energy_eV_per_atom": -0.515, "structure_is_from": "the Materials Project"}], "energy_above_that_mixture_meV_per_atom": 17}, "notes_on_the_results": {"notes": ["The magnetic order is undecided, since the lowest states are too close to rank with confidence."]}, "run_times": {"relaxation_and_ground_state": ["The learned potential PET-OMat, first guess at the structure, which DFT may not use (16 atoms): 13 s on 4 vCPUs (AMD EPYC).", "Our DFT code, r²SCAN single point, 3 runs (16 atoms, spin-polarised): from 15 s (32 k-points) to 44 s (200 k-points, light settings) on 4 vCPUs (Intel Xeon), summing to 99 s.", "Our DFT code, r²SCAN single point, 11 runs (spin-polarised): from 17 s (16 atoms, 243 k-points, light settings) to 90 s (64 atoms, 64 k-points, light settings) on 16 vCPUs, summing to 7.0 min.", "Our DFT code, r²SCAN relaxation (16 atoms, 196 k-points, spin-polarised, 5 steps): 14 s on 16 vCPUs (AMD EPYC).", "Our DFT code, r²SCAN single point with band energies (32 atoms, 576 k-points, bands at 77 k-points, spin-polarised): 2.0 min on 16 vCPUs (AMD EPYC).", "Our DFT code, r²SCAN single point with density of states (32 atoms, 64 k-points, 512-point k-mesh for the density of states, spin-polarised): 57 s on 16 vCPUs (Intel Xeon).", "Our DFT code, r²SCAN+SOC single point with density of states (32 atoms, 64 k-points, 512-point k-mesh for the density of states): 3.0 min on 16 vCPUs (AMD EPYC).", "Together these used 3.6 vCPU-hours."]}}